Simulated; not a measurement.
{"formula": "RaCuAmO2(BO3)", "space_group": "P4bm", "property": "orbital make-up of the electronic states", "method": {"name": "r²SCAN+U (U = 3 eV on Cu), with Löwdin's projections of the states", "program": "our DFT code", "known_error": "In our tests on eleven compounds of Cr to Ni, VASP's U, which acts on other orbitals than our DFT code's, gave the d states 1 to 9 points more of the valence edge, in one made the lowest empty state another band's, and moved the d states' centre up by up to 0.4 eV and the anion's p down by up to 0.6 in the five where those were compared, while another choice of orbitals often changes a share by 10 to 60% of itself."}, "notes": ["Our DFT code projects the states on free atoms' orbitals, made orthogonal by Löwdin's method, and our own script averages over energy, so counts and shares are approximate.", "A shell's centre is the mean energy of the middle 80% of its filled states, over all its element's atoms, and its marks are the means around their 10% and 90% points. Its count includes its share of the bonds, so a formally empty shell has one too.", "What a shell has below the lowest energy that is counted, as in the 2s bands of N, O and F, is left out, so its count can be short.", "Energies are from the valence-band top, and states are counted down to −12 eV. A shell may have gaps between its marks, so its centre is a mean and needn't be a level. Weight in a distant band can pull a mark far out, and the centre too.", "The U lowers the filled states of the shell that it acts on and raises the empty ones, so these figures depend on its size.", "In reality the 5f states of Am are much changed by spin–orbit coupling and by correlation, which are left out, so their figures are only a rough guide.", "The shares of the highest filled and the lowest empty state are means over any states that are degenerate with them. Those within 0.3 eV can differ, since a flatter band nearby can outweigh that state.", "The rest of the states lies in shells that aren't named, such as most elements' outer s, or in no orbital, as between the atoms. Most metals' empty p shells aren't projected on, so their neighbours' counts and shares take in part of that weight.", "The empty d shell of Ra is projected on for the shares, and not for the counts.", "The d shells of Ra and Am are wide enough to take in part of the neighbours' states, so their weight in the filled states can be too high.", "The remaining notes are on the crystal's structure and ground state.", "Nearly all the compounds of Am and Ra from which the hull is built are copies of like elements' compounds, so a missing competing phase is likelier than usual.", "A partly filled 5f shell has several states in r²SCAN, and a calculation can end in one that is up to 0.1 eV per atom above the lowest, with another gap and another ranking of the magnetic orders. In our tests against measurement, r²SCAN bound trivalent americium too weakly, by about 0.8 eV for each Am atom, and tetravalent by 0.4. So it can make americium divalent where it really isn't.", "The ground state's moments on americium are the spins alone, without the orbital moments that spin–orbit coupling brings. In trivalent americium, the usual kind, the orbital moment cancels the spin, so americium may really have no moment.", "r²SCAN puts the filled 5f levels of americium too high and the empty ones too low, so the real gap may be much wider than r²SCAN's, as it was by 1.5 to 2 eV in our tests of three dioxides.", "The ground state's two gaps alone don't show whether spin–orbit coupling has inverted the bands.", "With spin–orbit coupling a gap in r²SCAN+U is usually too narrow, unless the bands are inverted, so it needn't be nearer the real one than the gap without.", "r²SCAN+U can choose the wrong magnetic order, or give one to a crystal that really has none."], "caution": "The crystal's structure or ground state is in some doubt; see the notes after the results.", "structure": {"cell": {"a": 5.554, "c": 7.601}, "sites": [["Ra", "2a", 0, 0, 0], ["Cu", "2b", 0.5, 0, 0.2848], ["Am", "2a", 0, 0, 0.4958], ["B", "2b", 0.5, 0, 0.7557], ["O", "2b", 0.5, 0, 0.9379], ["O", "4c", 0.155, 0.655, 0.6689], ["O", "4c", 0.2513, 0.7513, 0.2987]], "relaxed_in": "r²SCAN+U (U = 3 eV on Cu)", "starting_structure": "a guess, made by putting other elements into another crystal's structure, with its cell estimated from like compounds, by learned potentials and a fit to DFT's volumes"}, "values": {"filled_shells": {"Cu 3d": {"electrons_per_atom": 9.3, "centre_eV": -4.52, "lower_mark_eV": -6.3, "upper_mark_eV": -2.4}, "Am 6d": {"electrons_per_atom": 1.2, "centre_eV": -4.53, "lower_mark_eV": -7.4, "upper_mark_eV": -2.4}, "Am 5f": {"electrons_per_atom": 6.2, "centre_eV": -0.51, "lower_mark_eV": -2.2, "upper_mark_eV": 0.0}, "B 2p": {"electrons_per_atom": 1.0, "centre_eV": -5.66, "lower_mark_eV": -7.3, "upper_mark_eV": -4.4}, "O 2p": {"electrons_per_atom": 5.0, "centre_eV": -3.81, "lower_mark_eV": -6.6, "upper_mark_eV": -1.9}}, "shares_within_0.3_eV_of_the_valence_band_top_percent": {"Am 5f": 88, "O 2p": 8, "Cu 3d": 1, "the rest": 1}, "shares_within_0.3_eV_of_the_conduction_band_bottom_percent": {"Cu 3d": 56, "O 2p": 18, "Am 5f": 14, "the rest": 12}, "shares_of_the_highest_filled_state_percent": {"Am 5f": 88, "O 2p": 10, "the rest": 1}, "shares_of_the_lowest_empty_state_percent": {"Cu 3d": 48, "Am 5f": 27, "O 2p": 12, "the rest": 12}}, "ground_state": {"method": "r²SCAN+U", "program": "our DFT code", "energy_above_hull_meV_per_atom": 50, "magnetic_order": "antiferromagnetic"}, "notes_on_the_results": {"notes": ["The remaining notes are on the crystal's structure and ground state.", "The lowest calculated mixture of competing phases rests on the fitted energy of Cu, with which that metal's compounds are usually off by 0.1 eV for each of its atoms, and seldom by over 0.3. Alloys and other metal-rich compounds of Cu are left out in r²SCAN+U, and one of them might lower the mixture.", "The electrons with a U may settle in several states, and this is the lowest that a search found in this cell."]}, "run_times": {"this_property": ["Our DFT code, r²SCAN+U single point with density of states, 2 runs (18 atoms, 144 k-points, 800-point k-mesh for the density of states, spin-polarised): 5.4 to 8.2 min each on 16 vCPUs (Intel Xeon).", "Of these, the runs added for the analysis of the shells (methods run: r²SCAN+U) used 87 vCPU-minutes.", "Of these, the runs added for the analysis of the band edges (methods run: r²SCAN+U) used 2.2 vCPU-hours.", "A calculation may also rest on runs that weren't added for it."]}}